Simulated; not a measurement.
{"formula": "LiNdSn", "space_group": "P6_3mc", "property": "plasma frequency and Fermi velocity", "method": {"name": "r²SCAN", "program": "Our DFT code and BoltzTraP2 26.3.1", "known_error": "In our tests on 28 metals, its plasma frequencies missed the measured ones by 13% in the median and were mostly too high, most of all in the magnets Fe and FeSn, at 1.7 and 2.6 times the measured."}, "notes": ["BoltzTraP2 interpolated the bands from 3528 irreducible k-points. The sums over the Fermi surface are at 300 K, without spin–orbit coupling. The plasma frequency is Drude's, unscreened. All electrons are taken to have one mean free path λ, which isn't calculated. Correlations that make electrons heavier are left out.", "The remaining notes are on the crystal's structure and ground state.", "Nd is calculated as trivalent, with its 4f electrons held in the core, so their moment and levels are left out. Its PAW file is pslibrary's, regenerated with an added f projector that was set by agreement with VASP.", "The ground state's values with spin–orbit coupling are our DFT code's without it, plus the changes that VASP finds in r²SCAN, since our DFT code can't add it with our PAW files that hold 4f electrons in the core."], "structure": {"cell": {"a": 9.513, "c": 7.733}, "sites": [["Li", "2b", "1/3", "2/3", 0], ["Li", "6c", 0.1667, 0.8333, 0.3908], ["Nd", "2a", 0, 0, 0.177], ["Nd", "6c", 0.4894, 0.5106, 0.682], ["Sn", "2b", "1/3", "2/3", 0.4145], ["Sn", "6c", 0.1667, 0.8333, 0.9463]], "relaxed_in": "r²SCAN", "starting_structure": "a calculated one from the Materials Project"}, "values": {"plasma_frequency_eV": 1.59, "rms_fermi_velocity_1e5_m_per_s": 3.6, "resistivity_times_mean_free_path_1e-16_ohm_m2": 75.8, "lowest_plasma_frequency_eV": 1.41, "highest_plasma_frequency_eV": 1.68, "resistivity_times_mean_free_path_along_best_axis_1e-16_ohm_m2": 71.0, "resistivity_times_mean_free_path_along_worst_axis_1e-16_ohm_m2": 87.7}, "ground_state": {"method": "r²SCAN", "program": "our DFT code", "energy_above_hull_meV_per_atom": 0, "magnetic_order_without_4f_moments": "none"}, "notes_on_the_results": {"notes": ["The plasma frequency is 1.68 eV in the ab plane and 1.41 along c, with a root mean square of 1.59. On their own k-mesh, these sums have 0.19 states per eV and atom at the Fermi level.", "The resistivity times λ is 71.0 × 10⁻¹⁶ Ω m² in the ab plane and 87.7 along c, with a harmonic mean of 75.8."]}, "run_times": {"this_property": ["Our DFT code, r²SCAN single point with band energies, 15 runs (24 atoms, 80 k-points): from 17 s (bands at 20 k-points) to 4.6 min (bands at 1,176 k-points) on 16 vCPUs (AMD EPYC), summing to 32 min.", "BoltzTraP2, band interpolation and Boltzmann transport, 6 runs (24 atoms, 6 bands): from 2 s (20 irreducible k-points) to 27 s (1,350 irreducible k-points) on 4 vCPUs (AMD EPYC), summing to 47 s.", "BoltzTraP2, band interpolation and Boltzmann transport (24 atoms, 6 bands, 3,528 irreducible k-points): 75 s on 32 vCPUs (AMD EPYC).", "Together these used 9.4 vCPU-hours."]}}